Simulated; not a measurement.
{"formula": "MgNiZn4", "space_group": "Pmma", "property": "optical response and colour of a metal", "method": {"name": "r²SCAN", "program": "dft", "known_error": "In our tests on 21 metals, its reflectance near 633 nm missed the measured one by 4 percentage points in the median, but by 19 to 28 in copper, TiN and AuAl₂, and in an earlier test by 38 in VN."}, "notes": ["The spectrum is that of independent particles, without local fields or spin–orbit coupling. The free electrons' damping isn't calculated, but taken as 0.1 eV. The transitions between bands are smeared by 0.1 eV, and their lifetimes, which would smooth peaks and dips, are left out.", "A reflectance is a flat surface's at normal incidence, and the colour is that of its mirror reflection in daylight. They and ε are means over polarisations. The film is free-standing and has that mean ε, and the sunlight is AM1.5G. The sphere is far smaller than the wavelength, and a value for a range is a mean over photon energy. The dip is the lowest clear local minimum from 390 to 750 nm, and its place is only rough.", "The lowest plasmon is taken as the first energy at which ε₁ rises through zero with an ε₂ under 2, or under 5 if that zero is sharp. The strongest peak of energy loss can lie far higher. Over 8 eV ε₁ often grazes zero, so the plasmon can be many eV wide, and another zero could have counted. Its energy hasn't been tested against measurement."], "values": {"unscreened_plasma_energy_of_free_electrons_eV": 5.92, "least_unscreened_plasma_energy_over_polarisations_eV": 5.48, "polarisation_of_plasmon_and_onset": "along a", "lowest_plasmon_eV": 12.33, "interband_onset_eV": null, "reflectance_percent": {"450 nm": 67, "550 nm": 64, "633 nm": 59, "650 nm": 60}, "permittivity_at_633_nm": {"ε1": -3.9, "ε2": 24}, "dip_in_reflectance": {"wavelength_nm": 630, "reflectance_percent": 59}, "interband_ε2": {"0.5 eV": 117, "0.75 eV": 68, "1 eV": 38, "1.25 eV": 25, "1.5 eV": 22, "2 eV": 24, "3 eV": 16, "5 eV": 4.3}, "plasmonic_quality_−ε1/ε2_at_633_nm": 0.16, "colour_CIELAB": {"L*": 84, "a*": -2, "b*": -4, "C*": 4}, "sunlight_absorbed_by_an_opaque_piece_percent": 29, "daylight_through_a_10_nm_film_percent": 15, "width_of_hyperbolic_range_eV": 0.0, "absorption_of_a_small_sphere_in_water_um2_per_um3": {"400 to 700 nm": 11, "700 to 1350 nm": 4.0}, "mean_interband_ε2_from_800_to_2500_nm": 49}, "structure": {"cell": {"a": 8.366, "b": 2.852, "c": 7.18}, "sites": [["Mg", "2e", 0.25, 0, 0.4508], ["Ni", "2e", 0.25, 0, 0.8221], ["Zn", "2a", 0, 0, 0], ["Zn", "2f", 0.25, 0.5, 0.1106], ["Zn", "4j", 0.033, 0.5, 0.6833]], "relaxed_in": "r²SCAN", "starting_structure": "a calculated one from the Alexandria database"}, "ground_state": {"method": "r²SCAN", "program": "dft", "energy_above_hull_meV_per_atom": 94, "magnetic_order": "none"}, "notes_on_the_results": {"notes": ["The free electrons' plasma energy is 5.92 eV (6.2 along a, 5.5 along b and 6.1 along c). The plasmon is given for light polarised along a, where the crystal conducts best. With the transitions between bands, the lowest plasmon lies at 12.33 eV, where that polarisation's ε₁ rises through zero and ε₂, with the free electrons' part, is 0.87.", "Up to 8 eV, the mean ε₂ of the transitions between bands has a local peak of 27 at 2.2 eV. For light polarised along a, the ε₂ of the transitions between bands is already over 1 at 0.3 eV, the lowest energy that is looked at, so no onset is given. A clear window, in which it stays under 1 just above the plasmon, is looked for only where the plasmon lies under 5 eV.", "At 633 nm, depending on the polarisation, it reflects 58% along a, 60% along b and 61% along c, a contrast of 3 points.", "The absorption of a small sphere of it in water has no strong, clear peak between 0.5 and 5 eV, but rises to 93 μm² per μm³ by 5 eV. The sphere's plasmon needs ε₁ near −3.5 and a small ε₂."]}, "run_times": {"this_property": ["r²SCAN single point with independent-particle optics (12 atoms, 360 k-points, 180-point k-mesh for the optics, 141 bands, k·p interpolation between the k-points): 4.6 min on 4 vCPUs (Intel Xeon)."]}}